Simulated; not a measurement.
{"formula": "CdZnCo2F8", "space_group": "Cmmm", "property": "lattice thermal conductivity", "of": {"temperature_K": 600}, "method": {"name": "the phonons' Boltzmann equation with three-phonon, four-phonon and isotope scattering but none by spins, and wave-like tunnelling between branches, on forces from r²SCAN+U", "program": "The DFT code, phono3py 4.13 and FourPhonon 1.3, with our own scripts for the force constants", "known_error": "In our tests near 300 K, some in PBEsol, crystals that were too anharmonic for this method or had imaginary modes came out at 0.3 to 4 times the measured value."}, "notes": ["Cd and Zn are ordered here on sites with like surroundings, over which a real sample may mix them at random. The conductivity is the ordered model's. Scattering by disorder is left out, so the disordered alloy's may be several times lower, above all where it mixes unlike masses.", "An element's sites are numbered in the order in which the structure lists them.", "Wavevectors q are in the reciprocal axes of the conventional cell.", "The remaining notes are on the crystal's structure and ground state.", "In our tests on five chlorides and bromides, the gap in r²SCAN with a U was up to 1.5 eV too narrow. We have tested no fluoride, whose gap may be several eV too narrow.", "r²SCAN+U can choose the wrong magnetic order, or give one to a crystal that really has none."], "caution": "Some of these results are doubtful; see the notes after them.", "structure": {"cell": {"a": 6.763, "b": 6.813, "c": 6.508}, "sites": [["Cd", "2a", 0, 0, 0], ["Zn", "2d", 0, 0, 0.5], ["Co", "4l", 0, 0.5, 0.258], ["F", "4i", 0, 0.3202, 0], ["F", "4j", 0, 0.3029, 0.5], ["F", "8o", 0.2022, 0, 0.2697]], "relaxed_in": "r²SCAN+U (U = 2.3 eV on Co)", "starting_structure": "a calculated one from the Alexandria database"}, "values": {"conductivity_W_per_m_K": null}, "ground_state": {"method": "r²SCAN+U", "program": "dft", "energy_above_hull_meV_per_atom": 23, "magnetic_order": "antiferromagnetic"}, "notes_on_the_results": {"notes": ["The conductivity isn't settled, since in displacements as large as thermal motion's at 600 K the cubic forces are 31.1% of the harmonic ones, and we trust force constants of the lattice at rest only up to 30%. The fitted force constants give no imaginary phonon.", "Its phonons' widths are on average 10.9% of their frequencies, where we trust this perturbation theory only up to 8%. Without four-phonon scattering, whose calculated rates are unsure once they are so high, the mean width would be 7.1%. The solution itself came to 2.23 W/(m K), as a mean over directions. That and the figures below may be far off, and count as no values. In our tests, crystals that were too anharmonic mostly came out at 0.4 to 0.9 times their measured conductivities, but CuI at 4 times. The force constants were fitted to the forces in 58 randomly displaced supercells, with Born charges found by perturbation theory with PBEsol+U, on the crystal as relaxed in that, with a U of 3.32 eV on Co.", "By direction, the solution came to 1.99 W/(m K) along a, 1.99 along b and 2.72 along c.", "The forces are those of the antiferromagnetic state that was calculated, at 0 K. Its spins or orbitals then have less symmetry than the crystal, so the fit averages the force constants over their domains, and misses the harmonic forces by 1.1%. Heat that the spins carry is left out, and so is their scattering of phonons. That scattering would lower the lattice's part, above all where the spins are disordered. In our test at 300 K, MnF₂, MnO and MnTe, and NiO and Fe₂O₃ with a U, came out at 0.7 to 1.4 times their measured conductivities, but Cr₂O₃ at 3.4 times.", "The heat capacity is 3.19 MJ/(m³ K). In displacements as large as classical thermal motion's, the cubic forces are 31% of the harmonic ones. The strongest bonds set that figure, which says little of a loosely held atom. Over all the modes, most of which carry little heat, the phonons' widths are on average 10.9% of their frequencies, and would be 7.1% without four-phonon scattering. Four-phonon collisions make 27% of the scattering of those that carry the heat.", "Half of the heat is carried by phonons below 64 cm⁻¹, and nine tenths below 213, in a spectrum that reaches 519. Half is carried by free paths of over 4.3 nm, in modes that hold 1.8% of the heat capacity. Half is carried by phonons that are faster than 2.5 km/s, and half by those that live longer than 1.5 ps. These medians follow whichever modes still carry the heat, so more scattering can raise them.", "By frequency, in steps of 50 cm⁻¹ from zero, the shares of the heat are 35, 32, 13, 8, 5 and 2%, with 5% above 300. By branch, counted from the lowest at each wavevector, the first 6 carry 24, 25, 5, 10, 4 and 5%, and the other 30 together 27%.", "These are the 8 modes with the largest shares of the heat on this mesh of 686 wavevectors, each with its number of equivalent wavevectors, its frequency, speed and lifetime, and their joint share: branch 4 at q = (0, 0, 1/7), ×2, 45 cm⁻¹, 6.1 km/s, 8.7 ps, 3.2%; branch 2 at q = (1/7, 0, 0), ×2, 19 cm⁻¹, 2.8 km/s, 31 ps, 2.2%; branch 1 at q = (1/7, 1/7, 1/7), ×8, 31 cm⁻¹, 2.5 km/s, 10 ps, 1.8%; branch 2 at q = (0, 0, 1/7), ×2, 20 cm⁻¹, 2.7 km/s, 25 ps, 1.8%; branch 2 at q = (1/7, 0, 1/7), ×4, 31 cm⁻¹, 3.0 km/s, 12 ps, 1.7%; branch 1 at q = (1/7, 1/7, 0), ×4, 25 cm⁻¹, 2.5 km/s, 15 ps, 1.5%; branch 2 at q = (0, 1/7, 1/7), ×4, 34 cm⁻¹, 3.3 km/s, 8.1 ps, 1.4%; branch 1 at q = (0, 1/7, 1/7), ×4, 22 cm⁻¹, 2.5 km/s, 14 ps, 1.4%. The modes nearest Γ also stand for the longer waves that the mesh misses, so their shares, and those of the lowest frequencies, depend on the mesh. The four-phonon rates are sampled at random, so the lifetime and share of a mode that is scattered mostly that way can be far off.", "It would be 33% higher without four-phonon scattering, the same with one isotope of each element, and the same by relaxation times. Tunnelling between modes gives 30% of it, or 0.67 W/(m K), which is left out of the shares of the heat above. Our own correction for the longest sound waves, which phono3py's mesh samples poorly, gives 7% of the conductivity. In grains of 100 nm, whose walls scatter every phonon, it is 2.06 W/(m K), or 92% as much. That includes 0.67 W/(m K) of tunnelling, which was calculated again with the walls' scattering added to the modes' widths. Of the heat in those grains, tunnelling aside, half is carried below 70 cm⁻¹ and nine tenths below 225, and the lowest three branches carry 51%. With tunnelling, the conductivity within such a grain is 1.82 W/(m K) along a, 1.87 along b and 2.49 along c. Tunnelling isn't calculated again for the mean values without four-phonon scattering and with one isotope of each element, but is held at 0.67 W/(m K).", "By the fitted force constants, the lowest optical mode at Γ is 37 cm⁻¹, with 100% of its kinetic energy on F (48% on F3 and 34% on F1); and the lowest mode of the waves that double the cell, at the zone-boundary point q = (1, 0, 0), is 41 cm⁻¹, moving the atoms mostly along a, with 71% of its kinetic energy on Cd and 22% on F (11% on F3). Under 40 cm⁻¹ the fit can be off by tens of cm⁻¹, and can hide a weak instability. A mode can be low because its atoms are heavy, so these shares needn't show which atom is held most loosely.", "At 600 K its phonons are strongly damped. Heat then also shifts their frequencies, which is left out, and can change the value by a third or more.", "A separate calculation of its harmonic spectrum, by frozen waves, found no imaginary mode at its own wavevectors."]}, "run_times": {"this_property": ["Drawing of randomly displaced supercells: 3 s on 4 vCPUs (AMD EPYC).", "r²SCAN+U single point, 62 runs (spin-polarised): from 51 s (72 atoms, 4 k-points) to 9.3 min (120 atoms, 4 k-points) on 16 vCPUs (Intel Xeon), summing to 2.7 h.", "PBEsol+U single point, 4 runs (24 atoms, spin-polarised): from 12 s (16 k-points, light settings) to 27 s (32 k-points) on 4 vCPUs (Intel Xeon), summing to 72 s.", "PBEsol+U single point (24 atoms, 120 k-points, spin-polarised): 15 s on 16 vCPUs (Intel Xeon).", "PBEsol+U search for the lowest filling of the orbitals, 2 runs (24 atoms, 12 k-points, spin-polarised, light settings): 10 s to 2.5 min each on 4 vCPUs (Intel Xeon).", "PBEsol+U relaxation (24 atoms, 32 k-points, spin-polarised, 5 steps): 13 s on 16 vCPUs (Intel Xeon).", "PBEsol+U single point with band energies, 2 runs (24 atoms, 120 k-points, spin-polarised): 17 s (bands at 20 k-points) and 46 s (bands at 94 k-points) on 16 vCPUs (Intel Xeon).", "PBEsol+U DFPT permittivity and Born charges with their ground state (24 atoms, 54 k-points, further k-points of its own for the field's response, spin-polarised): 4.5 min on 16 vCPUs (Intel Xeon).", "phono3py and FourPhonon, phonon Boltzmann transport with three-phonon scattering and randomly sampled four-phonon processes, after a fit of force constants to given forces (12 atoms, 686 three-phonon q-points): 3.9 min on 16 vCPUs (AMD EPYC).", "Together these used 47 vCPU-hours."]}}